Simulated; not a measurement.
{"series": "Ions by the loss of NMe2 from In(NMe2)X, in the gas", "what_changes": "the ligand X", "about": "These values are gathered from the members' own records, and the series may have further members that aren't given here. A pair of members is compared in the methods that have both. The methods disagree on it if two put it in opposite orders, each by more than any stated margin, and it's otherwise too close to tell if one is within that margin. Signs are counted likewise. A percentage is null where the mean size is within the margin. Agreement between methods doesn't show that they're right.", "quantities": [{"quantity": "the threshold at 0 K of dissociative attachment, with the electron on what is lost, in eV", "methods_and_checks": ["A threshold is the least energy that an electron has to bring for the parts at rest, with no barrier or resonance calculated, and a negative one means that the step gives out energy. Single points in PySCF, in a triple-zeta basis with diffuse functions (quadruple zeta for CCSD(T)), on ωB97X-D3(BJ) structures, with a shared spin–orbit shift and, unless the value is vertical, zero-point energy. A member may never have been made. Each ion has the lowest form that any start reached. Other isomers weren't searched for, and may lie lower. Thresholds of attachment aren't checked against measurements."], "members": [{"member": "e⁻ + InH(NMe2) → InH + NMe2⁻ (X = H)", "ωB97M-V": 0.58, "PBE0-D3(BJ)": 0.65, "r²SCAN-D4": 0.69, "B2GP-PLYP-D3(BJ)": 0.65, "CCSD(T)": 0.59}, {"member": "e⁻ + InMe(NMe2) → InMe + NMe2⁻ (X = Me)", "ωB97M-V": 0.56, "PBE0-D3(BJ)": 0.62, "r²SCAN-D4": 0.66, "B2GP-PLYP-D3(BJ)": 0.6, "CCSD(T)": 0.57}, {"member": "e⁻ + InCl(NMe2) → InCl + NMe2⁻ (X = Cl)", "ωB97M-V": 0.04, "PBE0-D3(BJ)": 0.13, "r²SCAN-D4": 0.13, "B2GP-PLYP-D3(BJ)": 0.07, "CCSD(T)": -0.02}, {"member": "e⁻ + In(NMe2)2 → In(NMe2) + NMe2⁻ (X = NMe2, dimethylamido)", "ωB97M-V": 0.12, "PBE0-D3(BJ)": 0.19, "r²SCAN-D4": 0.26, "B2GP-PLYP-D3(BJ)": 0.12, "CCSD(T)": 0.13}], "agreement": {"margin": 0.05, "all methods": {"on_each_member's_sign": {"agree": 3, "disagree": 0, "too_close_to_tell": 1}, "on_each_pair's_order": {"agree": 4, "disagree": 0, "too_close_to_tell": 2}}, "PBE0-D3(BJ) against ωB97M-V": {"on_each_member's_sign": {"agree": 3, "disagree": 0, "too_close_to_tell": 1}, "on_each_pair's_order": {"agree": 5, "disagree": 0, "too_close_to_tell": 1}, "mean_difference": 0.0725, "mean_absolute_difference_as_percent_of_the_mean_size": 22.3, "mean_absolute_difference_in_changes_between_members_as_percent_of_their_mean_size": 4.4}, "r²SCAN-D4 against ωB97M-V": {"on_each_member's_sign": {"agree": 3, "disagree": 0, "too_close_to_tell": 1}, "on_each_pair's_order": {"agree": 5, "disagree": 0, "too_close_to_tell": 1}, "mean_difference": 0.11, "mean_absolute_difference_as_percent_of_the_mean_size": 33.8, "mean_absolute_difference_in_changes_between_members_as_percent_of_their_mean_size": 7.8}, "B2GP-PLYP-D3(BJ) against ωB97M-V": {"on_each_member's_sign": {"agree": 3, "disagree": 0, "too_close_to_tell": 1}, "on_each_pair's_order": {"agree": 4, "disagree": 0, "too_close_to_tell": 2}, "mean_difference": 0.035, "mean_absolute_difference_as_percent_of_the_mean_size": 10.8, "mean_absolute_difference_in_changes_between_members_as_percent_of_their_mean_size": 10.7}, "CCSD(T) against ωB97M-V": {"on_each_member's_sign": {"agree": 3, "disagree": 0, "too_close_to_tell": 1}, "on_each_pair's_order": {"agree": 5, "disagree": 0, "too_close_to_tell": 1}, "mean_difference": -0.0075, "mean_absolute_difference_as_percent_of_the_mean_size": 6.9, "mean_absolute_difference_in_changes_between_members_as_percent_of_their_mean_size": 10.2}}}, {"quantity": "the threshold at 0 K of dissociative ionisation, in eV", "methods_and_checks": ["A threshold is the least energy that an electron has to bring for the parts at rest, with no barrier or resonance calculated, and a negative one means that the step gives out energy. Single points in PySCF, in a triple-zeta basis with diffuse functions (quadruple zeta for CCSD(T)), on ωB97X-D3(BJ) structures, with a shared spin–orbit shift and, unless the value is vertical, zero-point energy. A member may never have been made. Each ion has the lowest form that any start reached. Other isomers weren't searched for, and may lie lower. The check that follows covers only the members that are marked as within it. On 16 measured thresholds of dissociative ionisation (of halomethanes, three hydrides and three carbonyls), ωB97M-V is off by a mean of 0.25 eV (2.1%), which passes the limit of 3% that was set beforehand, as do its trends."], "members": [{"member": "e⁻ + InH(NMe2) → InH⁺ + NMe2 + 2 e⁻ (X = H)", "ωB97M-V": 9.07, "PBE0-D3(BJ)": 8.97, "r²SCAN-D4": 8.97, "B2GP-PLYP-D3(BJ)": 9.06, "CCSD(T)": 9.14}, {"member": "e⁻ + InMe(NMe2) → InMe⁺ + NMe2 + 2 e⁻ (X = Me)", "ωB97M-V": 8.43, "PBE0-D3(BJ)": 8.31, "r²SCAN-D4": 8.31, "B2GP-PLYP-D3(BJ)": 8.39, "CCSD(T)": 8.5}, {"member": "e⁻ + In(NMe2)2 → In(NMe2)⁺ + NMe2 + 2 e⁻ (X = NMe2, dimethylamido)", "ωB97M-V": 7.44, "PBE0-D3(BJ)": 7.34, "r²SCAN-D4": 7.43, "B2GP-PLYP-D3(BJ)": 7.45, "CCSD(T)": 7.6}], "agreement": {"margin": 0.05, "all methods": {"on_each_member's_sign": {"agree": 3, "disagree": 0}, "on_each_pair's_order": {"agree": 3, "disagree": 0}}, "PBE0-D3(BJ) against ωB97M-V": {"on_each_member's_sign": {"agree": 3, "disagree": 0}, "on_each_pair's_order": {"agree": 3, "disagree": 0}, "mean_difference": -0.107, "mean_absolute_difference_as_percent_of_the_mean_size": 1.3, "mean_absolute_difference_in_changes_between_members_as_percent_of_their_mean_size": 1.2}, "r²SCAN-D4 against ωB97M-V": {"on_each_member's_sign": {"agree": 3, "disagree": 0}, "on_each_pair's_order": {"agree": 3, "disagree": 0}, "mean_difference": -0.0767, "mean_absolute_difference_as_percent_of_the_mean_size": 0.9, "mean_absolute_difference_in_changes_between_members_as_percent_of_their_mean_size": 6.7}, "B2GP-PLYP-D3(BJ) against ωB97M-V": {"on_each_member's_sign": {"agree": 3, "disagree": 0}, "on_each_pair's_order": {"agree": 3, "disagree": 0}, "mean_difference": -0.0133, "mean_absolute_difference_as_percent_of_the_mean_size": 0.2, "mean_absolute_difference_in_changes_between_members_as_percent_of_their_mean_size": 3.1}, "CCSD(T) against ωB97M-V": {"on_each_member's_sign": {"agree": 3, "disagree": 0}, "on_each_pair's_order": {"agree": 3, "disagree": 0}, "mean_difference": 0.1, "mean_absolute_difference_as_percent_of_the_mean_size": 1.2, "mean_absolute_difference_in_changes_between_members_as_percent_of_their_mean_size": 5.5}}}, {"quantity": "the threshold at 0 K of dissociative attachment, with the electron on what remains, in eV", "methods_and_checks": ["A threshold is the least energy that an electron has to bring for the parts at rest, with no barrier or resonance calculated, and a negative one means that the step gives out energy. Single points in PySCF, in a triple-zeta basis with diffuse functions (quadruple zeta for CCSD(T)), on ωB97X-D3(BJ) structures, with a shared spin–orbit shift and, unless the value is vertical, zero-point energy. A member may never have been made. Each ion has the lowest form that any start reached. Other isomers weren't searched for, and may lie lower. Thresholds of attachment aren't checked against measurements."], "members": [{"member": "e⁻ + InH(NMe2) → InH⁻ + NMe2 (X = H)", "ωB97M-V": 0.79, "PBE0-D3(BJ)": 0.67, "r²SCAN-D4": 0.64, "B2GP-PLYP-D3(BJ)": 0.87, "CCSD(T)": 0.81}, {"member": "e⁻ + InMe(NMe2) → InMe⁻ + NMe2 (X = Me)", "ωB97M-V": 0.92, "PBE0-D3(BJ)": 0.8, "r²SCAN-D4": 0.76, "B2GP-PLYP-D3(BJ)": 0.96, "CCSD(T)": 0.93}, {"member": "e⁻ + In(NMe2)2 → In(NMe2)⁻ + NMe2 (X = NMe2, dimethylamido)", "ωB97M-V": 0.47, "PBE0-D3(BJ)": 0.36, "r²SCAN-D4": 0.36, "B2GP-PLYP-D3(BJ)": 0.49, "CCSD(T)": 0.51}], "agreement": {"margin": 0.05, "all methods": {"on_each_member's_sign": {"agree": 3, "disagree": 0}, "on_each_pair's_order": {"agree": 3, "disagree": 0}}, "PBE0-D3(BJ) against ωB97M-V": {"on_each_member's_sign": {"agree": 3, "disagree": 0}, "on_each_pair's_order": {"agree": 3, "disagree": 0}, "mean_difference": -0.117, "mean_absolute_difference_as_percent_of_the_mean_size": 16.1, "mean_absolute_difference_in_changes_between_members_as_percent_of_their_mean_size": 2.2}, "r²SCAN-D4 against ωB97M-V": {"on_each_member's_sign": {"agree": 3, "disagree": 0}, "on_each_pair's_order": {"agree": 3, "disagree": 0}, "mean_difference": -0.14, "mean_absolute_difference_as_percent_of_the_mean_size": 19.3, "mean_absolute_difference_in_changes_between_members_as_percent_of_their_mean_size": 11.1}, "B2GP-PLYP-D3(BJ) against ωB97M-V": {"on_each_member's_sign": {"agree": 3, "disagree": 0}, "on_each_pair's_order": {"agree": 3, "disagree": 0}, "mean_difference": 0.0467, "mean_absolute_difference_as_percent_of_the_mean_size": 6.4, "mean_absolute_difference_in_changes_between_members_as_percent_of_their_mean_size": 13.3}, "CCSD(T) against ωB97M-V": {"on_each_member's_sign": {"agree": 3, "disagree": 0}, "on_each_pair's_order": {"agree": 3, "disagree": 0}, "mean_difference": 0.0233, "mean_absolute_difference_as_percent_of_the_mean_size": 3.2, "mean_absolute_difference_in_changes_between_members_as_percent_of_their_mean_size": 6.7}}}]}